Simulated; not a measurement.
{"step": "SiH3Cl* → SiH2Cl* + H*", "face": "NbSi₂(10-12)", "about": "Part of a network of reactions for the thermal atomic layer deposition of NbSi2 on itself. The slab was cut from the crystal at rev-vdW-DF2's lattice (a = 4.810, c = 6.607 Å), and is 7.6 Å thick, with its lowest 52% of atoms held and Si outermost. In rev-vdW-DF2 it had the lowest surface energy, by only 1 to 3%, of 24 endings of 6 low-index faces that aren't polar, each in its smallest cell, at chemical potentials midway between those of the film's equilibria with its two neighbouring solids. In rev-vdW-DF2's tests of this slab with Cl, CO and an adatom, a finer k-mesh than the energies' moved an energy of adsorption by up to 0.006 eV (0.5%), a wider cell (where the site was the same) by 0.01 eV (1.0%), and more held layers by 0.03 eV (2.5%), where the percentages are of those energies' mean size.", "method": "Plane-wave PAW DFT in our DFT code. rev-vdW-DF2 made the structures and vibrations, from starts that learned potentials proposed, and r²SCAN+rVV10, optB88-vdW and RPBE are single points on those structures. optB88-vdW is close kin to rev-vdW-DF2, so their agreement shows little, and RPBE has no dispersion, so it binds large fragments too weakly. A star marks what is adsorbed. Each fragment is alone in its cell on a clean face, where a film that grows is crowded and rough. Energies are electronic, with no zero-point energy unless they say so. The slab is Nb27Si60, with its lowest 45 atoms held, in a cell of 1.53 nm² by 22.5 Å, with a dipole correction. Its k-mesh is 2×2 shifted for structures and 3×3 shifted for energies, which are extrapolated from a Gaussian smearing of 0.2 eV. Each energy had a search for lower electronic states. rev-vdW-DF2's also tested for a magnet, and the other methods have spin only where it found one. Wavenumbers are with the slab held still, so by the reduced mass the stretch of a bond to one of its atoms is too low, by up to about half where that atom is much the lighter. Reactants and products are each at their lowest found, and apart, from runs that aren't among those timed here. For a metal complex that any cycle doses, a whole silane, H2, O2, O3 and N2O, that is only among the forms in which it lands from the gas. Free molecules and solids were relaxed in rev-vdW-DF2 too, in cells and meshes of their own, and each method has one cutoff for them and the slab. Atoms count as bonded within 1.22 times the sum of their covalent radii plus 0.1 Å, and hollows of different stacking aren't told apart.", "search": "The learned potential PET-MAD began 18 scans and 40 guesses with the bonds half made, and refined the lowest, which it also tried at 24 other places. Another learned potential climbed from 32 copies of the lowest tops. DFT tried 4 of the lowest paths, and a lower one may exist. Moves between sites and conformers are taken to be faster than the step. One calculator jumped between all these structures, which is the likely cause of any warning on its trajectory's energy.", "known_errors": ["Against 15 barriers of small molecules on Ru, Rh, Ir and NiAl, derived from measurements (three are those of functionals that match molecular beams, one of them RPBE), the mean absolute error was 0.41 eV (46% of the mean size) in rev-vdW-DF2, 0.50 (55%) in r²SCAN+rVV10, 0.35 (39%) in optB88-vdW and 0.16 (18%) in RPBE. On average rev-vdW-DF2 put the 7 from the gas 0.56 eV (77%) too low, the 5 splittings on the surface 0.29 eV (31%) too low and the 3 recombinations 0.28 eV (22%) too high. In rev-vdW-DF2, 29 differences between them of over 0.2 eV (0.87 on average) were 58% off, and 86% had the right sign. So rev-vdW-DF2 missed our pass mark (0.2 eV and 25%, with differences under 50% off and 85% right in sign). RPBE met it. Trends between faces are barely tested. No measured case had a halogen, a precursor or a large ligand, or was on Mo or a silicide.", "A random 162 steps were searched again on PET-MAD alone, about three times as hard and from another seed. In rev-vdW-DF2 its top was over 0.1 eV lower (about 14% of a typical barrier) in 24, and that much higher in 11. Only 10 of the lower ones were converged saddles that lead to the products, and those were at most 0.5 eV lower.", "As a test of the program alone, VASP made r²SCAN+rVV10 single points on the same structures for 1099 steps of smaller fragments without spin. Its barriers differed from our DFT code's by a mean 0.004 eV (0.6% of their mean size), and by at most 0.03."], "outcome": "The top is a saddle that was converged on DFT's forces, with a negative curvature along its mode. DFT relaxations from its two sides gave the structures before and after it. Those could stop at 0.05 eV/Å, so either may be a shelf and no true minimum.", "top_above_the_reactants_eV": {"rev-vdW-DF2": 0.02, "r²SCAN+rVV10": 0.03, "optB88-vdW": 0.03, "RPBE": 0.02, "range": "0.01 eV, of values near zero (0.01 eV without RPBE)"}, "top_above_the_free_molecule_eV": {"rev-vdW-DF2": -0.98, "r²SCAN+rVV10": -1.01, "optB88-vdW": -0.81, "RPBE": -0.19, "range": "0.82 eV, 110% of their mean size (0.20 eV without RPBE)", "signs": "agree"}, "reaction_energy_eV": {"rev-vdW-DF2": -0.48, "r²SCAN+rVV10": -0.57, "optB88-vdW": -0.39, "RPBE": -0.44, "range": "0.18 eV, 38% of their mean size (0.18 eV without RPBE)", "signs": "agree"}, "rates": {"about": "By transition-state theory, at kT/h over the highest in free energy of the top and the two sides, with no tunnelling, diffusion or count of equivalent paths. Where two fragments meet, a constant is per site, and is to be multiplied by both coverages. The adsorbate's atoms vibrate harmonically on a rigid slab, with imaginary modes and those under 50 cm⁻¹ raised to that, which understates the entropy of what is loosely bound.", "°C": [200, 300, 400], "forward": {"rev-vdW-DF2_zero_point_change_to_the_top_eV": -0.05, "rev-vdW-DF2_prefactor_over_the_top_at_300_°C_per_s": "8.5e+12", "log10_rate_constant_per_s": {"rev-vdW-DF2": [13.0, 13.1, 13.1], "r²SCAN+rVV10": [13.0, 13.1, 13.1], "optB88-vdW": [13.0, 13.1, 13.1], "RPBE": [13.0, 13.1, 13.1], "range": [0.0, 0.0, 0.0], "range_without_RPBE": [0.0, 0.0, 0.0]}}, "backward": {"rev-vdW-DF2_zero_point_change_to_the_top_eV": -0.02, "rev-vdW-DF2_prefactor_over_the_top_at_300_°C_per_s": "1.9e+13", "log10_rate_constant_per_s": {"rev-vdW-DF2": [7.9, 8.9, 9.7], "r²SCAN+rVV10": [6.9, 8.1, 9.0], "optB88-vdW": [8.8, 9.7, 10.3], "RPBE": [8.3, 9.2, 9.9], "range": [1.9, 1.6, 1.3], "range_without_RPBE": [1.9, 1.6, 1.3]}}, "from_the_gas": {"about": "Of an ideal gas that is trapped at every collision, and then either leaves or takes this step, on 15 sites a nm².", "collisions_per_site_and_s_at_10_Pa": [9900.0, 9000.0, 8300.0], "log10_chance_per_collision": {"rev-vdW-DF2": [0.0, 0.0, 0.0], "r²SCAN+rVV10": [0.0, 0.0, 0.0], "optB88-vdW": [0.0, 0.0, 0.0], "RPBE": [-1.6, -1.8, -2.0], "range": [1.6, 1.8, 2.0], "range_without_RPBE": [0.0, 0.0, 0.0]}}}, "in_rev-vdW-DF2": {"apart": {"SiH3Cl*": "Si to 2 Nb and 1 Si; H to 1 Nb (×2)", "H*": "H to 1 Nb and 1 Si", "SiH2Cl*": "Si to 2 Nb and 2 Si; H to 1 Nb (×2)"}, "along_the_path": {"before": {"eV_against_the_top_on_the_structures_mesh": -0.02, "parting_Si1–H2_Å": 1.7, "bonded": "Si to 2 Nb and 1 Si; H to 1 Nb (×2)"}, "top": {"eV_against_the_top_on_the_structures_mesh": 0.0, "parting_Si1–H2_Å": 1.93, "bonded": "Si to 2 Nb and 1 Si; H to 1 Nb (×2)"}, "after": {"eV_against_the_top_on_the_structures_mesh": -0.28, "parting_Si1–H2_Å": 2.79, "bonded": "Si to 2 Nb and 1 Si; H to 1 Nb and 1 Si; H to 1 Nb"}}, "at_the_top": {"bonds_to_the_slab_Å": {"Si1–Nb(s)": [2.62, 2.82], "Si1–Si(s)": [2.64], "H2–Nb(s)": [1.87], "H3–Nb(s)": [1.95]}, "own_bonds_Å": {"Si1–H3": 1.64, "Si1–H4": 1.5, "Si1–Cl5": 2.14}, "bader_charge_e": -0.66, "bader_charges_e": {"Si1": 1.67, "H2": -0.37, "H3": -0.6, "H4": -0.62, "Cl5": -0.74}, "work_function_eV": {"clean": 4.98, "with_it": 5.04}, "d_band_centre_of_the_bonded_atoms_when_clean_eV": 0.62, "largest_move_of_a_slab_atom_Å": 0.16, "wavenumbers_cm-1": "410i 63 68 152 210 262 435 470 588 711 755 1281 1419 1502 2119", "structure_Å": "Si1 0.00 0.00 1.28; H2 -0.45 1.77 0.66; H3 0.80 -1.43 1.27; H4 0.84 0.61 2.35; Cl5 -1.69 -0.58 2.45; Nb(s) -0.27 1.10 -1.08; Nb(s) 1.08 -1.76 -0.63; Si(s) 2.21 0.64 -0.02"}}, "run_times": ["a search for a fragment's poses with the learned potential PET-MAD (92 atoms): 336 s on 16 vCPUs (AMD EPYC).", "a search for a step's saddles with the learned potential PET-MAD (92 atoms): 641 s on 16 vCPUs (AMD EPYC).", "rev-vdW-DF2 search for a saddle and its ends in our DFT code, with the learned potential PET-MAD choosing the steps, 2 runs (92 atoms): 405 to 635 s each on 16 vCPUs (AMD EPYC).", "rev-vdW-DF2 relaxation of a slab in our DFT code (87 atoms): 33 s on 16 vCPUs (AMD EPYC).", "rev-vdW-DF2 single point on a slab in our DFT code, with a search for lower electronic states, 3 runs (87 to 92 atoms): 16 to 255 s each on 16 vCPUs (AMD EPYC).", "r²SCAN+rVV10 single point on a slab in our DFT code, with a search for lower electronic states, 2 runs (87 to 92 atoms): 126 to 144 s each on 16 vCPUs (AMD EPYC).", "optB88-vdW single point on a slab in our DFT code, with a search for lower electronic states, 2 runs (87 to 92 atoms): 36 to 67 s each on 16 vCPUs (AMD EPYC).", "RPBE single point on a slab in our DFT code, with a search for lower electronic states, 2 runs (87 to 92 atoms): 31 to 45 s each on 16 vCPUs (AMD EPYC).", "searches for saddles and their ends with a learned potential, and not DFT (92 atoms): 18 s on one shared H100.", "rev-vdW-DF2 force constants of an adsorbate by finite differences in our DFT code (92 atoms): 465 s on 16 vCPUs (AMD EPYC)."]}